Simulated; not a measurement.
{"formula": "Pt2BiTe", "space_group": "P-3m1", "property": "electric field gradients and quadrupole couplings", "method": {"name": "r²SCAN+rVV10", "program": "dft", "known_error": "These runs use's own PAW data, which differ from the ground state's."}, "notes": ["Spin–orbit coupling is left out, which can move the gradients at and beside Pt, Bi and Te. In our tests it moved some heavy elements' by next to nothing, and Bi's in Bi₂Se₃ by over half."], "caution": "Some of these results are doubtful; see the notes after them.", "values": {"sites": {"Pt1": {"Vzz_1e21_V_per_m2": -7.33, "asymmetry": 0.0}, "Pt2": {"Vzz_1e21_V_per_m2": 0.5, "asymmetry": 0.0}, "Bi": {"Vzz_1e21_V_per_m2": 21.2, "asymmetry": 0.0, "Vzz_axis": "along c", "isotope": "209Bi", "quadrupole_coupling_size_MHz": 216, "highest_NQR_line_MHz": 36.1}, "Te": {"Vzz_1e21_V_per_m2": -21.6, "asymmetry": 0.0}}}, "structure": {"cell": {"a": 4.095, "c": 12.934}, "sites": [["Pt", "2d", "1/3", "2/3", 0.0523], ["Pt", "2d", "1/3", "2/3", 0.2826], ["Bi", "2c", 0, 0, 0.1574], ["Te", "2d", "1/3", "2/3", 0.6214]], "relaxed_in": "r²SCAN+rVV10", "starting_structure": "a calculated one from the Alexandria database"}, "ground_state": {"method": "r²SCAN+rVV10", "program": "dft", "energy_above_hull_meV_per_atom": 91, "magnetic_order": "none"}, "notes_on_the_results": {"notes": ["The gradients are for atoms at rest. Vzz is the tensor's principal value of largest size. A coupling is the size of eQVzz/h, for the isotope's tabulated quadrupole moment Q (Stone, IAEA, INDC(NDS)-0833, 2021, and for Bi arXiv:2503.19488). A site's number counts its element's sites in the structure's order.", "By Löwdin's projections in the DFT code, Bi's p orbital along the axis of Vzz holds 1.00 electrons, and the two across it 1.05 each on average. These counts move charge from anions to cations, so they compare only between sites with like neighbours, and to about 0.03 electron. In our tests an imbalance of under 0.2 electron followed the gradient poorly.", "The gradient at Pt1 and Pt2 is what is left of large parts that cancel.", "At Pt1, Pt2 and Te, a coarser mesh of k-points may change the gradient by up to a quarter, or by 0.04 × 10²¹ V/m² where it is small.", "We haven't compared a gradient at Pt1 and Pt2 with measurement, so the known error doesn't cover it."]}, "run_times": {"this_property": ["r²SCAN+rVV10 single point with electric field gradients (8 atoms, 2,800 k-points): 2.1 min on 4 vCPUs (Intel Xeon).", "r²SCAN+rVV10 single point with electric field gradients on a coarser k-mesh as a check (8 atoms, 1,215 k-points): 49 s on 4 vCPUs (Intel Xeon).", "r²SCAN+rVV10 single point (8 atoms, 576 k-points): 43 s on 4 vCPUs (Intel Xeon).", "Together these used 15 vCPU-minutes."]}}